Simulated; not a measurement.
{"formula": "Pb2MnO2Cl2", "space_group": "C2/m", "property": "band gap", "method": {"name": "HSE06, without phonons or spin–orbit coupling, but for the values that name the coupling", "program": "dft", "known_error": "In our tests on 44 magnetic insulators of 3d metals, HSE06 missed the measured gap, mostly an edge of absorption, by 0.7 eV on average, and was usually too wide."}, "notes": ["Whether the gap is direct is judged in the zone of the magnetic cell, which is twice as large as the crystal's primitive cell and folds its bands.", "Excitations within a partly filled d shell can absorb light far below this gap.", "That is with the moments along c, and is only an estimate, since a magnet's band edges may be other states in the two methods.", "The remaining notes are on the crystal's structure and ground state.", "r²SCAN+U+rVV10 can choose the wrong magnetic order, or give one to a crystal that really has none."], "structure": {"cell": {"a": 11.984, "b": 3.754, "c": 7.594, "beta": 123.05}, "sites": [["Pb", "4i", 0.1847, 0, 0.7578], ["Mn", "2a", 0, 0, 0], ["O", "4i", 0.1876, 0, 0.0649], ["Cl", "4i", 0.4338, 0, 0.712]], "relaxed_in": "r²SCAN+U+rVV10 (U = 1.7 eV on Mn)", "starting_structure": "a calculated one from the Open Quantum Materials Database"}, "values": {"band_gap_eV": 2.85, "gap_type": "indirect", "least_direct_gap_eV": 3.0, "band_gap_with_spin_orbit_eV": 2.68, "sizes_of_the_largest_moments_within_atomic_spheres_μB": {"Mn": 4.06}}, "ground_state": {"method": "r²SCAN+U+rVV10", "program": "dft", "energy_above_hull_meV_per_atom": 0, "band_gap_eV": 2.14, "band_gap_with_spin_orbit_eV": 1.96, "magnetic_order": "antiferromagnetic"}, "notes_on_the_results": {"notes": ["The gap with spin–orbit coupling is HSE06's, less the 0.17 eV that the coupling takes from the gap in r²SCAN+U+rVV10 on this structure."]}, "run_times": {"this_property": ["HSE06 single point with band energies (14 atoms, 36 k-points, bands at 8 k-points, spin-polarised): 48 s on 16 vCPUs (Intel Xeon)."]}}